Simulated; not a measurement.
{"formula": "Ca3Ni4Sn4", "space_group": "I-43m", "property": "magnetic moments under pressure", "method": {"name": "r²SCAN, from cells of slightly less and more volume with the shape and atoms relaxed, at 0 K", "program": "dft", "known_error": "In our tests of r²SCAN on three strongly magnetic metals, the net moment's fall with pressure was within 12% of the measured one in two of them, but three times too small in YFe₂, and in 29 crystals whose d ln m/d ln V was 1 or more, another meta-GGA found no magnetic order in half, and typically differed by a factor of two in the rest."}, "notes": ["The values leave out spin–orbit coupling."], "caution": "The crystal's structure or ground state is in some doubt; see the notes after the results.", "structure": {"cell": {"a": 7.718}, "sites": [["Ca", "6b", 0, 0.5, 0.5], ["Ni", "8c", 0.1197, 0.1197, 0.1197], ["Sn", "8c", 0.3031, 0.3031, 0.3031]], "relaxed_in": "r²SCAN", "starting_structure": "a calculated one from the Alexandria database"}, "values": {"log_moment_slope_with_log_volume": 1.62, "hydrostatic_bulk_modulus_GPa": 79.5}, "ground_state": {"method": "r²SCAN", "program": "dft", "energy_above_hull_meV_per_atom": 16, "magnetic_order": "ferromagnetic"}, "notes_on_the_results": {"notes": ["With 2% less and more volume (steps of 0.02 in ln V), and the shape and atoms relaxed, in the same magnetic order, the pressure changes by +1.66 and −1.51 GPa, which is a bulk modulus of 79.5 GPa.", "The integral of the spin density's size, which is 0.17 μB per atom, changes by −2.82% when squeezed and by +3.66% when stretched, so d ln m/d ln V is 1.62. The net moment changes by −0.035 and +0.047 μB per formula unit.", "The remaining notes are on the crystal's structure and ground state.", "DFT often gives a metal weak moments that the real one lacks, so this one's may not be real."]}, "run_times": {"this_property": ["r²SCAN relaxation in a fixed cell, 3 runs (11 atoms, 8×8×8 k-mesh, spin-polarised): from 26 s (2 steps) to 29 s (3 steps) on 16 vCPUs (AMD EPYC), summing to 81 s."]}}